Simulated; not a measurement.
{"material": "amorphous Bi₅₃Ba₃₁Hf₁₆ oxide", "family": "optical oxide films and glasses", "design": {"base": "Bi", "second": "Ba", "second_percent": 31, "third": "Hf", "third_percent": 16, "fourth": null, "fourth_percent": 0}, "nominal_atomic_percent": {"Ba": 12.78, "Bi": 21.86, "Hf": 6.6, "O": 58.76}, "method": "One cell of this glass, which learned potentials quenched from the melt and DFT then relaxed. One cell's values scatter about the glass's. Springs kept the hot anions from pairing. So fast a quench leaves more disorder than a real glass has, and the composition may really crystallise or unmix. VASP then calculated the cells in r²SCAN+rVV10 at one k-point, without spin. A cell counts as relaxed if no force is over 0.15 eV/Å. A learned potential proposes how the ions follow a strain or a field, and directions in which it slides are pinned. That can leave one cell's modulus a fifth too high. The moduli are Voigt's averages, an upper bound. Neighbours are counted within 1.32 times the cation's usual distance to its three nearest anions, and their means are over the cations. The mean bond length averages each kind of bond's median. The formation energy is from the elements' crystals and molecules, whose runs had their own cutoff and k-meshes, with no correction. The electrons' responses are plain r²SCAN's. ε∞ and the Born charges are from our DFT code, by perturbation theory on a 3×3×3 mesh, and the ions' part of κ from its r²SCAN+rVV10 forces at one k-point. For the charges and the ions' part, our DFT code first relaxed each cell's atoms and volume again, in r²SCAN+rVV10. ε∞, the other values and any relaxed structure shown are of the cells as VASP had relaxed them. The spectrum is VASP's, of independent electrons on a 2×2×2 mesh, with the empty bands raised by HSE06's shift. Tauc's line is fitted where α is 30,000 to 200,000 per cm, and no gap is given where it ends well below the cells' lowest transitions. The index is at 633 nm, from our DFT code's ε∞, with that spectrum's dispersion.", "check_against_measurements": {"summary": "Against measurements on dense films and bulk glasses of oxides and oxynitrides, this method's mean error, and its root-mean-square error in a change, were: density 1% low and 5% (45 cases); Young's modulus 18% low and 21% (29 cases); index 1% high and 3% (34 cases); dielectric constant κ 3% low and 37% (76 cases); Tauc gap 13% low and 23% (31 cases, and 1 with no value). Over amorphous materials of all sorts, they were 1% high and 2% for 50 bond lengths, and 1% high and 13% for 53 coordination numbers. No formation energy or thermal conductivity was compared. Those cases had ε∞, the Born charges and the forces from VASP, so the index and κ with our DFT code's haven't been compared with measurements.", "properties": {"density": {"bar": "met", "least_change_taken_as_resolved": "12%"}, "Young's modulus": {"bar": "missed, with an error in a change of 21% (23% among films), against a bar of 11% and 64% for predicting no change", "least_change_taken_as_resolved": "26%"}, "refractive index": {"bar": "missed, with an error in a change of 4.1% among films, against a bar of 3.5% and 19% for predicting no change", "least_change_taken_as_resolved": "7%"}, "dielectric constant κ": {"bar": "missed, with an error in a change of 37% (45% among films), against a bar of 15% and 90% for predicting no change", "least_change_taken_as_resolved": "57%"}, "Tauc gap": {"bar": "missed, with an error in a change of 23%, against a bar of 9% and 39% for predicting no change", "least_change_taken_as_resolved": "26%"}, "mean bond length": {"bar": "missed, with an error in a change of 2.7% among films, against a bar of 2% and 22% for predicting no change", "least_change_taken_as_resolved": "4%"}, "mean coordination number": {"bar": "missed, with an error in a change of 13% (15% among films), against a bar of 10% and 69% for predicting no change", "least_change_taken_as_resolved": "17%"}}}, "atoms_in_the_cell": {"Ba": 13, "Bi": 22, "Hf": 7, "O": 60}, "density_g_per_cm3": 7.414, "youngs_modulus_gpa": null, "mean_coordination": 5.429, "mean_bond_length_angstrom": 2.41, "formation_energy_ev_per_atom": -2.238, "static_dielectric_constant": 20.67, "refractive_index": 2.183, "tauc_gap_ev": 3.004, "bulk_modulus_gpa": null, "shear_modulus_gpa": null, "electronic_dielectric_constant": 4.461, "hse06_gap_between_levels_at_gamma_ev": 3.214, "failures": [], "structure_from_the_learned_potential": {"cubic_cell_side_angstrom": 12.681, "positions_angstrom": {"Ba": [[5.047, 7.071, 2.614], [1.135, 0.79, 0.891], [2.695, 10.153, 9.53], [3.885, 10.017, 4.999], [5.928, 4.235, 9.734], [9.662, 4.362, 9.804], [12.579, 6.182, 0.781], [8.942, 0.531, 10.617], [10.966, 9.658, 2.554], [0.722, 3.788, 9.841], [5.451, 2.896, 4.492], [8.221, 8.893, 9.346], [2.125, 9.427, 1.243]], "Bi": [[3.555, 2.153, 11.345], [2.894, 6.192, 11.506], [11.932, 1.745, 6.98], [5.983, 11.557, 7.489], [9.596, 5.404, 3.503], [7.925, 2.068, 7.219], [10.665, 3.338, 0.649], [8.526, 6.407, 0.117], [11.703, 7.468, 10.347], [11.344, 5.634, 6.66], [1.86, 7.368, 7.593], [0.534, 11.474, 5.296], [5.315, 8.346, 11.844], [3.21, 1.297, 7.558], [12.62, 3.586, 3.799], [7.6, 5.579, 6.704], [7.899, 10.294, 0.716], [5.387, 0.098, 1.843], [8.011, 8.562, 4.848], [5.55, 12.119, 10.781], [9.574, 11.377, 5.866], [8.598, 2.046, 2.978]], "Hf": [[2.617, 0.928, 4.371], [1.202, 6.951, 3.897], [11.781, 10.233, 8.43], [12.57, 0.43, 9.856], [2.793, 4.044, 1.833], [6.413, 3.948, 0.893], [11.668, 10.618, 11.846]], "O": [[0.888, 6.194, 10.99], [7.416, 6.29, 8.6], [1.771, 5.107, 3.272], [9.71, 6.775, 10.926], [4.254, 12.188, 8.989], [0.298, 11.042, 10.117], [1.864, 11.716, 3.642], [11.29, 12.647, 11.335], [4.714, 4.262, 2.186], [7.804, 10.44, 6.858], [12.125, 8.591, 12.14], [10.158, 5.329, 1.444], [6.421, 1.98, 1.839], [4.486, 0.498, 3.712], [12.574, 3.437, 1.593], [6.072, 8.76, 4.282], [11.457, 4.24, 11.713], [4.942, 9.121, 0.999], [3.22, 2.358, 5.661], [3.127, 8.886, 7.175], [0.178, 11.035, 0.645], [5.085, 10.094, 10.692], [10.588, 9.823, 6.883], [7.808, 1.975, 4.827], [11.369, 11.407, 4.379], [9.928, 10.505, 0.212], [8.155, 4.321, 12.284], [0.273, 8.06, 2.598], [7.838, 4.035, 2.598], [2.845, 8.002, 3.71], [11.878, 5.623, 3.803], [7.525, 8.852, 11.924], [7.332, 11.928, 12.269], [7.085, 11.713, 9.311], [11.852, 12.163, 7.99], [2.953, 8.307, 11.541], [1.047, 1.476, 8.104], [3.747, 0.344, 0.66], [10.393, 3.241, 3.501], [3.386, 3.572, 9.792], [0.569, 0.914, 5.185], [6.162, 0.913, 7.043], [7.788, 2.471, 9.329], [2.605, 6.016, 0.9], [2.976, 12.395, 6.166], [6.579, 3.758, 6.969], [12.387, 3.846, 6.426], [8.874, 7.572, 3.082], [9.397, 4.585, 7.047], [11.78, 5.608, 8.667], [2.316, 2.317, 2.865], [8.861, 10.333, 4.162], [0.773, 7.137, 5.847], [2.432, 3.315, 0.006], [0.496, 8.787, 8.369], [5.398, 3.251, 12.045], [6.341, 5.986, 0.626], [1.293, 1.253, 10.949], [11.328, 1.967, 9.22], [10.583, 9.783, 9.927]]}}, "structure_relaxed_by_dft": {"cubic_cell_side_angstrom": 12.438, "positions_angstrom": {"Ba": [[5.066, 6.807, 2.558], [1.007, 0.758, 0.838], [2.581, 9.956, 9.547], [3.849, 9.702, 5.108], [5.754, 4.291, 9.48], [9.432, 4.28, 9.444], [0.018, 6.283, 0.801], [8.529, 0.892, 10.982], [10.834, 9.494, 2.511], [0.698, 3.853, 9.52], [5.447, 2.72, 4.341], [7.913, 8.753, 9.095], [2.311, 9.507, 1.449]], "Bi": [[3.439, 2.053, 11.013], [2.963, 6.034, 11.365], [11.611, 1.793, 6.752], [5.766, 11.331, 7.449], [9.397, 5.242, 3.394], [7.71, 1.948, 7.154], [10.639, 3.417, 0.512], [8.381, 6.318, 0.043], [11.311, 7.275, 10.188], [11.1, 5.699, 6.355], [1.761, 7.08, 7.691], [0.513, 11.221, 5.295], [5.331, 8.14, 11.58], [3.135, 1.344, 7.432], [0.084, 3.516, 3.736], [7.336, 5.449, 6.368], [7.684, 9.954, 0.972], [5.311, 12.262, 1.806], [7.907, 8.408, 4.772], [5.436, 11.876, 10.662], [9.317, 11.254, 5.727], [8.542, 1.847, 2.826]], "Hf": [[2.595, 0.829, 4.278], [1.286, 6.802, 3.931], [11.496, 10.044, 8.267], [12.179, 0.523, 9.623], [2.727, 3.935, 1.773], [6.372, 3.69, 0.777], [11.293, 10.456, 11.64]], "O": [[1.026, 6.238, 10.687], [7.146, 6.265, 8.226], [1.935, 4.953, 3.389], [9.167, 6.648, 10.469], [4.035, 12.038, 8.929], [0.176, 10.91, 9.915], [1.815, 11.363, 3.585], [10.918, 0.072, 11.133], [4.687, 4.063, 2.038], [7.528, 10.21, 6.634], [11.535, 8.425, 12.052], [10.101, 5.289, 1.409], [6.39, 1.732, 1.698], [4.454, 0.357, 3.698], [0.195, 3.602, 1.506], [5.94, 8.495, 4.27], [11.258, 4.581, 11.368], [5.16, 9.016, 1.003], [3.161, 2.33, 5.482], [3.094, 8.596, 7.344], [0.181, 10.802, 0.598], [5.234, 9.816, 10.255], [10.318, 9.618, 6.718], [7.816, 1.654, 4.703], [11.11, 11.279, 4.319], [9.665, 10.538, 0.376], [8.22, 3.927, 12.162], [0.449, 8.034, 2.673], [7.675, 3.869, 2.595], [2.98, 7.769, 3.756], [11.777, 5.571, 3.782], [7.562, 8.568, 11.821], [7.008, 11.612, 12.302], [7.012, 11.72, 9.16], [11.514, 11.993, 7.76], [3.037, 8.19, 11.526], [0.941, 1.524, 7.928], [3.602, 12.358, 0.609], [10.305, 3.136, 3.252], [3.33, 3.461, 9.441], [0.555, 0.903, 5.082], [5.877, 0.902, 6.853], [7.518, 2.469, 9.209], [2.644, 5.945, 1.004], [2.873, 12.096, 6.105], [6.368, 3.619, 6.783], [12.187, 3.896, 6.249], [8.586, 7.378, 2.883], [9.171, 4.496, 6.737], [11.548, 5.696, 8.389], [2.317, 2.151, 2.718], [8.614, 10.22, 3.98], [0.75, 7.023, 5.852], [2.489, 3.429, 12.284], [0.399, 8.553, 8.384], [5.424, 2.945, 11.665], [6.234, 5.73, 0.299], [1.147, 1.36, 10.728], [10.988, 2.084, 8.991], [10.316, 9.517, 9.756]]}}, "notes_on_the_results": {"why_null": "Values of youngs_modulus_gpa, bulk_modulus_gpa and shear_modulus_gpa that aren't known to be sound are left out."}, "run_times": ["r²SCAN response to a field in our DFT code, 8 runs (99 to 102 atoms): 47 to 61 s each on one H100.", "r²SCAN+rVV10 relaxation in our DFT code, 4 runs (99 to 102 atoms): 86 to 327 s each on 8 vCPUs (AMD EPYC, Intel Xeon).", "r²SCAN+rVV10 force constants in our DFT code, along moves proposed by the learned potential PET-MAD-S 1.6, 4 runs (99 to 102 atoms): 186 to 370 s each on 8 vCPUs (AMD EPYC, Intel Xeon)."]}